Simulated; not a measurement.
{"formula": "TiNiRuIr", "space_group": "Pmmm", "property": "relaxed structure and formation energy", "method": {"name": "r²SCAN", "program": "dft", "known_error": "On alloys and other crystals with few anions or none in our tests, it missed measured formation enthalpies by 0.05 eV per atom and volumes by 1.5% on average. Its competing phases and elements may have used any of our builds. Put on one zero, their energies agreed within 0.13 meV per atom in nine of ten, but about one magnetic run in fifty ended in another state."}, "notes": ["A learned potential took the relaxation's first steps, and DFT finished it. No distortion of lower symmetry was looked for, except any that an order of spins or orbitals brings, so the crystal may be unstable against one.", "The values with spin–orbit coupling rest on a further run, with no atom moved. All the others leave it out.", "The hull is built from a list of measured and predicted phases of these elements, in the same method. Most of those were relaxed by a learned potential and then loosely by DFT, which in a few left the potential's cell as it was.", "In our tests the cohesive energies of 22 transition metals missed by 0.4 eV per atom on average, and a compound carries its elements' errors in proportion.", "The states at the Fermi level are averaged over about 0.1 eV.", "Our list of phases has no other structure of this formula, so none was compared."], "values": {"formation_energy_eV_per_atom": -0.509, "energy_above_hull_meV_per_atom": 56, "cohesive_energy_eV_per_atom": 6.2, "band_gap_eV": 0.0, "states_at_fermi_level_per_eV_per_atom": 0.79, "unenhanced_sommerfeld_coefficient_mJ_per_K2_per_mol_of_atoms": 1.87, "density_g_per_cm3": 12.53, "volume_Å3_per_atom": 13.25, "magnetic_order": "none", "formation_energy_with_spin_orbit_eV_per_atom": -0.511, "band_gap_with_spin_orbit_eV": 0.0, "states_at_fermi_level_with_spin_orbit_per_eV_per_atom": 0.79, "dimensions_of_bonding": 3, "is_polar": false, "nearest_neighbours_Å": {"Ni–Ir": 2.63, "Ti–Ru": 2.63}, "neighbours": {"Ti": "4 Ru at 2.63 Å, 4 Ir at 2.65 Å and 4 Ni at 2.70 Å [cuboctahedron]", "Ni": "4 Ir at 2.63 Å, 4 Ru at 2.65 Å and 4 Ti at 2.70 Å [cuboctahedron]", "Ru": "4 Ti at 2.63 Å, 4 Ni at 2.65 Å and 4 Ir at 2.70 Å [cuboctahedron]", "Ir": "4 Ni at 2.63 Å, 4 Ti at 2.65 Å and 4 Ru at 2.70 Å [cuboctahedron]"}, "shortest_distances_of_other_pairs_Å": {"Ti–Ti": 3.64, "Ni–Ni": 3.64, "Ru–Ru": 3.64, "Ir–Ir": 3.64}, "lowest_mixture_of_other_formulas": [{"formula": "TiNi2Ir", "space_group": "P4/mmm", "share_of_atoms": 0.389, "formation_energy_eV_per_atom": -0.587, "structure_is_from": "Alexandria"}, {"formula": "Ti5Ni4Ir11", "space_group": "P4/mmm", "share_of_atoms": 0.278, "formation_energy_eV_per_atom": -0.707, "structure_is_from": "our own calculations"}, {"formula": "TiRu", "space_group": "Pm-3m", "share_of_atoms": 0.167, "formation_energy_eV_per_atom": -0.839, "structure_is_from": "the Materials Project"}, {"formula": "Ru", "share_of_atoms": 0.167}], "energy_above_that_mixture_meV_per_atom": 56}, "structure": {"cell": {"a": 3.636, "b": 3.789, "c": 3.847}, "sites": [["Ti", "1a", 0, 0, 0], ["Ni", "1g", 0, 0.5, 0.5], ["Ru", "1f", 0.5, 0.5, 0], ["Ir", "1d", 0.5, 0, 0.5]], "relaxed_in": "r²SCAN", "before_relaxation": {"source": "a calculated one from the Alexandria database", "space_group": "Pmmm", "cell": {"a": 3.685, "b": 3.825, "c": 3.863}, "sites": [["Ti", "1a", 0, 0, 0], ["Ni", "1g", 0, 0.5, 0.5], ["Ru", "1f", 0.5, 0.5, 0], ["Ir", "1d", 0.5, 0, 0.5]]}}, "notes_on_the_results": {"notes": ["The formation energy is relative to ω-Ti (lower in r²SCAN than its usual form), ferromagnetic fcc Ni, hcp Ru and fcc Ir.", "No lower state came from starting with parallel or opposed spins."]}, "run_times": {"relaxation_and_ground_state": ["The learned potential PET-OMat, first guess at the structure, which DFT may not use (4 atoms): 10 s on 4 vCPUs (AMD EPYC).", "r²SCAN single point, 12 runs: from 6 s (4 atoms, 588 k-points, light settings) to 21 s (8 atoms, 294 k-points, spin-polarised, light settings) on 4 vCPUs (AMD EPYC), summing to 2.4 min.", "r²SCAN relaxation (4 atoms, 686 k-points, 5 steps): 14 s on 4 vCPUs (AMD EPYC).", "r²SCAN relaxation (4 atoms, 3,744 k-points, 5 steps): 16 s on 16 vCPUs (AMD EPYC).", "r²SCAN single point with band energies (4 atoms, 864 k-points, bands at 615 k-points): 15 s on 4 vCPUs (AMD EPYC).", "r²SCAN single point with density of states (4 atoms, 2,662 k-points): 20 s on 4 vCPUs (AMD EPYC).", "r²SCAN+SOC single point with density of states (4 atoms, 2,662 k-points): 20 s on 16 vCPUs (AMD EPYC).", "Together these used 23 vCPU-minutes."]}}